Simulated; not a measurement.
{"formula": "MgPtAuZn", "space_group": "I-4m2", "property": "Mössbauer parameters", "of": {"nucleus": "197Au"}, "method": {"name": "r²SCAN", "program": "dft", "known_error": "Those of linear gold(I) were 11 to 38% too small, and those of square-planar gold(III) up to 1.9 mm/s off, most of all where the measured one is near zero."}, "notes": ["Spin–orbit coupling is left out, which can move the gradients at and beside Pt and Au. In our tests it moved some heavy elements' by next to nothing, and Bi's in Bi₂Se₃ by over half."], "structure": {"cell": {"a": 4.085, "c": 7.424}, "sites": [["Mg", "2a", 0, 0, 0], ["Pt", "2c", 0, 0.5, 0.25], ["Au", "2d", 0, 0.5, 0.75], ["Zn", "2b", 0, 0, 0.5]], "relaxed_in": "r²SCAN", "starting_structure": "a calculated one from the Alexandria database"}, "values": {"sites": {"Au": {"isomer_shift_mm_per_s": null, "quadrupole_splitting_mm_per_s": 1.85, "Vzz_1e21_V_per_m2": 17.5, "asymmetry": 0, "Vzz_axis": "along c"}}}, "ground_state": {"method": "r²SCAN", "program": "dft", "energy_above_hull_meV_per_atom": 50, "magnetic_order": "none"}, "notes_on_the_results": {"notes": ["The parameters are for atoms at rest. Velocities are for the γ ray of 77.3 keV. The splitting has the sign of eQVzz, for the ground level's tabulated quadrupole moment Q of +547 mb (Stone, IAEA, INDC(NDS)-0833, 2021).", "At Au the isomer shift comes out as +2.42 mm/s.", "By Löwdin's projections in the DFT code, Au's d orbitals hold 9.75 electrons, and dxy + dx²−y² − (dxz + dyz)/2 − dz² is −0.04, with z along the axis of Vzz. These counts move charge from anions to cations, so they compare only between sites with like neighbours, and to about 0.03 electron. A positive imbalance makes Vzz more positive, but uneven p orbitals, which aren't counted, often outweigh it.", "The isomer shift is against a source in Pt, from the density at the nucleus by a straight line that is fitted to the measured shifts of 12 sites. It misses those by nearly a fifth of their range, so the shift isn't given as a value."]}, "run_times": {"this_property": ["r²SCAN single point with electric field gradients (4 atoms, 16,000 k-points): 84 s on 4 vCPUs (Intel Xeon).", "r²SCAN single point with electric field gradients on a coarser k-mesh as a check (4 atoms, 6,400 k-points): 71 s on 4 vCPUs (Intel Xeon).", "r²SCAN single point (4 atoms, 3,456 k-points): 38 s on 4 vCPUs (AMD EPYC).", "Together these used 13 vCPU-minutes."]}}